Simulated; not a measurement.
{"formula": "VPd5Cu4", "space_group": "Pmma", "property": "magnetic ground state among collinear orders", "method": {"name": "r²SCAN", "program": "dft", "known_error": "On metals of V to Ni other than oxides and halides in our tests, it told rightly whether a magnet has a net moment or is an antiferromagnet in 82 of 96, made strong magnets' net moments 14% too large on average, and gave moments to 13 of 22 that have no magnetic order. Its competing phases and elements may have used any of our builds. Put on one zero, their energies agreed within 0.13 meV per atom in nine of ten, but about one magnetic run in fifty ended in another state."}, "notes": ["The moments are spins alone, and a site's is that within a sphere whose radius is about 0.4 of its atom's shortest bond.", "A label such as Pd2 counts that element's sites, in the structure's order.", "Plain r²SCAN's moments in the antiferromagnetic metals that we tested were about right where the measured ones are large, but 1 to 2 μB too high where those are about 2 μB or less. Plain r²SCAN also gives moments, small or large, to many metals that have no magnetic order."], "caution": "Some of these results are doubtful; see the notes after them.", "values": {"magnetic_order": "antiferromagnetic", "kind_of_order_is_decided_in_this_method": true, "net_moment_μB_per_formula_unit": 0.0, "site_moments_μB": {"V": [1.61, -1.61], "Pd2": [0.05, -0.05]}, "list_of_orders": [{"order": "parallel spins", "energy_meV_per_magnetic_atom": 0}, {"order": "spins opposed in none of the V–V pairs at 3.04 Å, none at 4.29 Å and all at 14.64 Å", "energy_meV_per_magnetic_atom": 3.9}, {"order": "spins opposed in 1/4 of the V–V pairs at 3.04 Å, half at 4.29 Å and none at 14.64 Å", "energy_meV_per_magnetic_atom": 11.2}, {"order": "spins opposed in half of the V–V pairs at 3.04 Å, all at 4.29 Å and none at 14.64 Å", "energy_meV_per_magnetic_atom": 15.0}, {"order": "the ground state's order (spins opposed in half of the V–V pairs at 3.04 Å, half at 4.29 Å and none at 14.64 Å)", "energy_meV_per_magnetic_atom": 21}, {"order": "spins opposed in all of the V–V pairs at 3.04 Å, none at 4.29 Å and none at 14.64 Å", "energy_meV_per_magnetic_atom": 23}]}, "structure": {"cell": {"a": 4.331, "b": 14.206, "c": 4.387}, "sites": [["V", "2e", 0.25, 0, 0.2128], ["Pd", "2f", 0.25, 0.5, 0.7186], ["Pd", "4k", 0.25, 0.1026, 0.7133], ["Pd", "4k", 0.25, 0.3011, 0.7162], ["Cu", "4k", 0.25, 0.2042, 0.2086], ["Cu", "4k", 0.25, 0.4012, 0.2131]], "relaxed_in": "r²SCAN", "starting_structure": "a calculated one from the Alexandria database"}, "ground_state": {"method": "r²SCAN", "program": "dft", "energy_above_hull_meV_per_atom": 23}, "notes_on_the_results": {"notes": ["By their coarse meshes of k-points, the list's energies can be several meV off.", "In a separate calculation of its elastic constants at 0 K, a strain lowered the structure's energy, so it came out mechanically unstable. These values are for it undistorted.", "The crystal's relaxation began in space group P4/mmm with 10 atoms in the primitive cell, and didn't keep that symmetry.", "Spins are parallel out to 2.86 Å, and opposed in all of the V–V pairs at 3.32 Å and in none at 4.33 Å. The spins form (001) layers 1.9 to 2.5 Å apart, two up and two down. In the usual tetragonal axes of the undistorted crystal, they are (110) layers.", "This is the lowest state found from nine collinear starts. The list's distances and energies, per V, are from rougher runs with fewer k-points, on the structure relaxed from parallel spins. With the two compared states relaxed and with the full k-points, this state lies 18.5 meV per V below parallel spins. The list leaves out further states, from +15.7 up.", "This order ends lower than in the list, after a relaxation that strains the crystal by up to 3.0% and shifts atoms by up to 0.18 Å."]}}